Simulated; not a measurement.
{"formula": "Mg7In", "space_group": "I4/mmm", "property": "surface energy and work function", "of": {"face": "(1 0 1)", "termination": "half a plane of In, with Mg at 0.54 Å beneath it as cut"}, "method": {"name": "r²SCAN on a slab", "program": "dft", "known_error": "In our r²SCAN tests, work functions were 0.2 eV too low on average and up to 0.7 (37 faces of 16 crystals), and five elements' mean surface energies within 21% of measurement; compounds' are untested."}, "notes": ["The surface stress is rough: in our test on one face of a metal, it went from 0.8 to 1.9 N/m with the mesh and the thickness.", "The cut leaves half of one plane on each side, and a face that ends in a whole plane can have very different values.", "The cut breaks 28.9 Mg–Mg (3.15 to 3.22 Å) and 14.5 Mg–In (3.15 to 3.16 Å) bonds per nm², for the two new faces together.", "The slab is bare and stoichiometric. A learned potential (PET-OMat) chose its cut and starting positions, from which r²SCAN relaxed it. A reconstruction may have been missed, and no other thickness was tried."], "structure": {"cell": {"a": 4.467, "c": 18.014}, "sites": [["Mg", "2a", 0, 0, 0], ["Mg", "4e", 0, 0, 0.2481], ["Mg", "8g", 0, 0.5, 0.1234], ["In", "2b", 0, 0, 0.5]], "relaxed_in": "r²SCAN", "starting_structure": "a calculated one from the Alexandria database", "slab": {"atoms": 48, "thickness_A": 13.0, "surface_cell": {"a": 8.93, "b": 9.54, "gamma": 103.5}}}, "values": {"surface_energy_J_per_m2": 0.83, "work_function_eV": 3.76, "tensile_surface_stress_averaged_over_directions_N_per_m": 0.3, "outer_atoms_move_out_from_slab_middle_A": {"In": -0.27}}, "ground_state": {"method": "r²SCAN", "program": "dft", "energy_above_hull_meV_per_atom": 10, "magnetic_order": "none"}, "notes_on_the_results": {"notes": ["Another cut of this face gives 0.85 J/m², as the mean of its two sides."]}, "run_times": {"this_property": ["The learned potential PET-OMat, first guess at the structure, which DFT may not use (8 atoms): 8 s on 4 vCPUs (Intel Xeon).", "The learned potential PET-OMat, screening and relaxations of candidate slabs, 3 runs (at most 112 atoms): from 22 s (1 face) to 2.5 min (14 faces) on 16 vCPUs (AMD EPYC), summing to 3.6 min.", "r²SCAN relaxation in a fixed cell, 5 runs (cell with vacuum, 4 steps): from 16 s (16 atoms, 81 k-points) to 56 s (32 atoms, 36 k-points) on 16 vCPUs, summing to 3.0 min.", "r²SCAN single point, 7 runs: from 9 s (16 atoms, 169 k-points, cell with vacuum) to 63 s (32 atoms, 45 k-points, cell with vacuum) on 16 vCPUs, summing to 4.8 min.", "r²SCAN single point, 2 runs (8 atoms): 74 s (1,352 k-points) and 2.0 min (1,170 k-points) on 4 vCPUs (Intel Xeon).", "Together these used 3.3 vCPU-hours.", "These runs were for 5 cuts of its faces together."]}}